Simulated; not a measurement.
{"material": "Zr₂Rh on GaN(000-1)", "family": "contacts to nitride semiconductors", "design": {"semiconductor": "GaN", "face": "(000-1)", "contact": "Zr2Rh"}, "name": "Zr₂Rh on GaN(000-1)", "semiconductor": "GaN", "semiconductor_face": "(000-1)", "contact": "Zr2Rh", "contact_structure": "relaxed from COD 1524522", "contact_space_group": "I4/mcm", "spin": "none, so any magnetic order is left out", "terminating_element": null, "segregated_element": null, "method": "Periodic cells of alternating semiconductor and contact, each with two interfaces and its own orientation of the contact, which takes the strain. The learned potential PET-MAD chose each cell's endings and arrangement. Our DFT code then relaxed all but the semiconductor's middle in r²SCAN (PAW, 480 eV). A barrier joins r²SCAN's Fermi level to the bulk's HSE06 band edges through the electrostatic potential in that middle, with spin–orbit coupling in the valence edge. It is the named face's, and the interface energy is the mean of that face's and the opposite one's. The interface energy is against the bulk semiconductor and the strained contact, whose strain energy is the learned potential's, at the chemical potentials given, which are in the middle of any range that is left free, and against the pure element for any added atoms. That with no reservoir has each cell at the potentials that favour it least, of those that the two crystals allow. A relaxation has settled once its forces are under 0.12 eV/Å and the next step promises under 0.03 eV, or once they are under 0.35 eV/Å and two steps have gained under 0.03 eV.", "check_against_measurements": {"summary": "This method failed its comparison with measurements on such contacts. Against published electron barriers of 13 contacts on GaN and AlN, it was 1.16 eV off (root mean square), though studies of n-type and p-type layers differ by more than that among themselves. Within one study, the difference between two contacts was 1.00 eV off, which is worse than the 0.42 eV of predicting none. AlGaN₂, BN, most compounds and interface energies are unchecked. That comparison came before the search was made to favour stoichiometric faces, and a rerun of most of its cases was still worse than predicting none. The calculated gaps of GaN and AlN are 3.15 and 5.61 eV, against a measured 3.43 (Liu et al., MRS Proceedings) and 6.02 (Physical Review B 82, 075208, 2010). So these values are this method's, and aren't known to be a real contact's.", "properties": {}}, "notes": ["on this polar face the barrier is rough, as the potential's slope in the semiconductor's middle is followed in a straight line to the face", "every interface is clean and at 0 K; the search lets the outer 3 to 4 Å of each crystal mix, which for a reactive metal can take up most or all of the contact, as that may be only 11 Å thick", "the search is short and can miss the lowest arrangement, and the barriers have no image lowering or band bending", "the k-mesh is shifted to leave out the zone's centre, so states at a band's very edge aren't sampled; a negative barrier means that the Fermi level lies in the band, and its size is rough", "VASP supplied the band edges' small steps from the k-mesh to the true extrema, and the spin–orbit shift", "in choosing the cells, any more or less N than a stoichiometric face has was priced at whichever end of the semiconductor's range of chemical potentials favours it least", "the search could add or remove outer atoms, so the element that meets the contact needn't be the one that usually ends this face"], "caution": "Some of these results are doubtful; see the notes after them.", "electron_barrier_eV": 1.09, "hole_barrier_eV": 2.07, "hse06_band_gap_eV": 3.15, "interface_energy_J_per_m2": -1.39, "interface_energy_with_no_reservoir_J_per_m2": -0.06, "values_are": "means over the cells", "cells_without_a_result": 0, "barrier_standard_error_eV": 0.27, "barrier_standard_error_is": "from the 0.27 eV by which such a contact's cells usually scatter", "chemical_potentials_against_the_elements_eV": {"Ga": -0.65, "N": -0.65, "Zr": -0.44, "Rh": -0.89}, "cells": [{"contact_face": "(110)", "contact_strains_percent": [4.2, -2.4], "area_angstrom2": 26.4, "formula": "Ga23N27Rh6Zr16", "electron_barrier_eV": 1.09, "hole_barrier_eV": 2.07, "interface_energy_J_per_m2": -1.39, "rough_electron_barrier_at_the_opposite_face_eV": -0.17, "depth_of_the_deepest_atom_whose_bonding_differs_from_the_bulks_angstrom": 5.1, "k_mesh": [6, 6, 1], "largest_force_eV_per_angstrom": 0.051, "relaxation_settled": true, "thickest_mixed_layer_angstrom": 3.0, "contact_atoms": 22, "contact_atoms_over_3.6_angstrom_from_the_semiconductors": 9, "structure_from_the_learned_potential": {"lattice_angstrom": [[4.783, 2.761, 0.0], [-4.783, 2.761, 0.0], [-2.74, -1.379, 38.868]], "species": ["Zr", "Rh", "Rh", "Zr", "Zr", "Zr", "N", "N", "N", "Zr", "Ga", "N", "N", "N", "Ga", "Ga", "Ga", "Ga", "Ga", "N", "N", "N", "Ga", "Ga", "Ga", "N", "N", "N", "Ga", "Ga", "Ga", "N", "N", "N", "Ga", "Ga", "Ga", "N", "N", "N", "Ga", "Ga", "Ga", "N", "N", "N", "Ga", "Ga", "Ga", "N", "N", "N", "Ga", "Ga", "Zr", "N", "N", "Zr", "Zr", "N", "Zr", "Rh", "Rh", "Zr", "Zr", "Zr", "Zr", "Rh", "Rh", "Zr", "Zr", "Zr"], "cartesian_positions_angstrom": [[0.536, 3.983, -15.265], [2.919, 2.617, -14.887], [0.547, 1.198, -14.888], [-1.832, 2.611, -13.774], [-0.353, 5.179, -12.335], [1.132, 2.608, -12.342], [-2.128, 4.082, -11.945], [-0.703, 1.62, -11.945], [0.854, 4.164, -10.681], [-2.092, 2.461, -10.721], [0.362, 3.885, -8.668], [-1.324, 2.912, -8.888], [1.774, 2.888, -7.605], [-4.58, 2.847, -7.603], [2.03, 0.929, -7.697], [-1.365, 1.287, -7.695], [-1.606, 2.756, -5.556], [0.029, -0.029, -5.523], [1.582, 2.8, -5.524], [-3.208, 3.71, -4.88], [3.203, 3.648, -4.882], [-0.003, 3.68, -4.892], [-3.188, 3.682, -2.917], [3.188, 3.682, -2.917], [0.0, 3.682, -2.917], [-1.594, 2.761, -2.277], [0.0, 0.0, -2.277], [1.594, 2.761, -2.277], [-1.594, 2.761, -0.32], [0.0, 0.0, -0.32], [1.594, 2.761, -0.32], [-3.188, 3.682, 0.32], [3.188, 3.682, 0.32], [0.0, 3.682, 0.32], [-3.188, 3.682, 2.277], [3.188, 3.682, 2.277], [0.0, 3.682, 2.277], [-1.594, 2.761, 2.917], [0.0, 0.0, 2.917], [1.594, 2.761, 2.917], [-1.597, 2.76, 4.849], [-0.001, 0.004, 4.872], [1.598, 2.764, 4.876], [-3.179, 3.677, 5.511], [3.192, 3.697, 5.517], [-0.014, 3.677, 5.498], [-3.158, 3.661, 7.458], [-1.584, 0.97, 7.468], [-0.049, 3.66, 7.439], [0.001, 5.511, 8.031], [1.589, 2.769, 7.995], [-1.598, 2.771, 8.262], [0.08, 5.333, 9.949], [1.584, 2.877, 9.906], [-1.81, 2.897, 10.596], [2.48, 1.313, 12.354], [-1.048, 1.859, 12.256], [4.069, 2.623, 12.577], [0.892, 2.571, 12.61], [0.81, 4.39, 13.603], [-2.204, 2.638, 13.926], [0.163, 1.381, 15.195], [2.664, 2.575, 15.209], [0.18, 4.028, 15.631], [1.723, 1.181, 17.336], [-1.507, 1.25, 17.334], [0.148, 3.988, 18.875], [2.538, 2.586, 19.596], [0.134, 1.229, 19.598], [-2.252, 2.606, 20.38], [4.153, 2.578, 21.863], [0.923, 2.652, 21.876]]}, "structure_relaxed_in_r2scan": {"lattice_angstrom": [[4.783, 2.761, 0.0], [-4.783, 2.761, 0.0], [-2.673, -1.332, 38.748]], "species": ["Zr", "Rh", "Rh", "Zr", "Zr", "Zr", "N", "N", "N", "Zr", "Ga", "N", "N", "N", "Ga", "Ga", "Ga", "Ga", "Ga", "N", "N", "N", "Ga", "Ga", "Ga", "N", "N", "N", "Ga", "Ga", "Ga", "N", "N", "N", "Ga", "Ga", "Ga", "N", "N", "N", "Ga", "Ga", "Ga", "N", "N", "N", "Ga", "Ga", "Ga", "N", "N", "N", "Ga", "Ga", "Zr", "N", "N", "Zr", "Zr", "N", "Zr", "Rh", "Rh", "Zr", "Zr", "Zr", "Zr", "Rh", "Rh", "Zr", "Zr", "Zr"], "cartesian_positions_angstrom": [[0.504, 3.966, -15.212], [2.907, 2.603, -14.846], [0.528, 1.2, -14.832], [-1.877, 2.588, -13.815], [-0.385, 5.162, -12.333], [1.098, 2.589, -12.337], [-2.16, 4.064, -11.956], [-0.733, 1.599, -11.94], [0.834, 4.155, -10.642], [-2.136, 2.438, -10.741], [0.354, 3.891, -8.71], [-1.351, 2.913, -8.873], [1.792, 2.904, -7.595], [-4.564, 2.87, -7.597], [2.013, 0.962, -7.745], [-1.354, 1.28, -7.732], [-1.6, 2.755, -5.561], [0.036, -0.021, -5.534], [1.595, 2.803, -5.533], [-3.202, 3.713, -4.872], [3.209, 3.651, -4.869], [0.004, 3.684, -4.897], [-3.188, 3.682, -2.917], [3.188, 3.682, -2.917], [0.0, 3.682, -2.917], [-1.594, 2.761, -2.277], [0.0, 0.0, -2.277], [1.594, 2.761, -2.277], [-1.594, 2.761, -0.32], [0.0, 0.0, -0.32], [1.594, 2.761, -0.32], [-3.188, 3.682, 0.32], [3.188, 3.682, 0.32], [0.0, 3.682, 0.32], [-3.188, 3.682, 2.277], [3.188, 3.682, 2.277], [0.0, 3.682, 2.277], [-1.594, 2.761, 2.917], [0.0, 0.0, 2.917], [1.594, 2.761, 2.917], [-1.596, 2.767, 4.86], [0.002, 0.011, 4.881], [1.601, 2.769, 4.89], [-3.178, 3.682, 5.511], [3.198, 3.704, 5.517], [-0.011, 3.685, 5.492], [-3.159, 3.674, 7.479], [-1.577, 0.978, 7.488], [-0.046, 3.675, 7.445], [0.008, 5.518, 8.055], [1.592, 2.788, 7.99], [-1.595, 2.788, 8.257], [0.116, 5.284, 9.987], [1.63, 2.908, 9.903], [-1.854, 2.922, 10.594], [2.447, 1.305, 12.404], [-1.091, 1.834, 12.254], [4.046, 2.598, 12.581], [0.85, 2.587, 12.473], [0.794, 4.349, 13.62], [-2.227, 2.608, 13.948], [0.099, 1.321, 15.173], [2.582, 2.523, 15.18], [0.136, 3.971, 15.639], [1.701, 1.112, 17.312], [-1.556, 1.218, 17.304], [0.156, 3.972, 18.869], [2.546, 2.558, 19.551], [0.127, 1.224, 19.558], [-2.229, 2.6, 20.286], [4.242, 2.566, 21.793], [0.982, 2.7, 21.792]]}}], "notes_on_the_results": {"notes": ["in cell 1 the two interfaces together hold much more N than the semiconductor's formula gives, as the search could add and remove atoms; a real contact with less N to draw on could have another barrier", "in its cell the two crystals have mixed, so the interface isn't abrupt: the barrier there is that of the mixed layer found, and not of the contact's own crystal and face, and the interface energy includes the heat of that reaction, as far as this thin cell and short search let it go", "the search could add or remove atoms at the chemical potentials given, as if from a reservoir, and the interface energy includes what that gained; had the two crystals been their only source, with pure elements left over, the same cells would give −0.06 J/m², or less if those elements reacted in turn"]}, "run_times": ["structure search with the learned potential PET-MAD, 3 runs (72 to 133 atoms): 514 to 1,024 s each on 16 vCPUs (AMD EPYC).", "r²SCAN relaxation in our DFT code (72 atoms): 102 s on 16 vCPUs (AMD EPYC).", "r²SCAN single point in our DFT code (72 atoms): 161 s on 16 vCPUs (AMD EPYC)."]}